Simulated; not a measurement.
{"formula": "NiIrZn2", "space_group": "P4/mmm", "property": "orbital make-up of the electronic states", "method": {"name": "r²SCAN, with Löwdin's projections of the states", "program": "our DFT code", "known_error": "In our tests on 61 crystals, our DFT code and VASP agreed within 0.05 eV on a centre and 1 point on a share nine times in ten, but another choice of orbitals often changes a share by 10 to 60% of itself, and typically moves a centre by 0.1 eV, or by 0.3 for an early metal's d and 0.7 for a metal's p."}, "notes": ["Our DFT code projects the states on free atoms' orbitals, made orthogonal by Löwdin's method, and our own script averages over energy, so counts and shares are approximate.", "A shell's centre is the mean energy of the middle 80% of its filled states, over all its element's atoms, and its marks are the means around their 10% and 90% points. Its count includes its share of the bonds, so a formally empty shell has one too.", "In our tests against measurement (in arXiv:1505.05245 and arXiv:2007.11150), r²SCAN put the d states of Zn and Cd 1.6 to 3.2 eV too high.", "Energies are from the Fermi level, and states are counted down to −12 eV, or −17 for Zn 3d. A shell may have gaps between its marks, so its centre is a mean and needn't be a level. Weight in a distant band can pull a mark far out, and the centre too.", "Densities of states are of both spins, and are converged to about 5%, except beside narrow peaks and in dips. Those at the Fermi level are averaged over about 0.1 eV, so beside a steep edge they take in its tail.", "The rest of the states lies in shells that aren't named, such as most elements' outer s, or in no orbital, as between the atoms. Most metals' empty p shells aren't projected on, so their neighbours' counts and shares take in part of that weight.", "These states are calculated without spin–orbit coupling, which would split Ir 5d."], "caution": "The crystal's structure or ground state is in some doubt; see the notes after the results.", "structure": {"cell": {"a": 4.075, "c": 3.056}, "sites": [["Ni", "1a", 0, 0, 0], ["Ir", "1c", 0.5, 0.5, 0], ["Zn", "2e", 0, 0.5, 0.5]], "relaxed_in": "r²SCAN", "starting_structure": "a calculated one from the Alexandria database"}, "values": {"filled_shells": {"Ni 3d": {"electrons_per_atom": 9.1, "centre_eV": -1.31, "lower_mark_eV": -3.0, "upper_mark_eV": -0.6}, "Ir 5d": {"electrons_per_atom": 8.5, "centre_eV": -2.65, "lower_mark_eV": -5.9, "upper_mark_eV": -0.7}, "Zn 3d": {"electrons_per_atom": 10.0, "centre_eV": -7.1, "lower_mark_eV": -7.6, "upper_mark_eV": -6.1}}, "states_at_the_fermi_level_per_eV_per_atom": 0.3, "mean_states_per_eV_per_atom_in_ranges_from_the_fermi_level": {"−1.5 to 0 eV": 1.49, "−0.3 to 0 eV": 0.48, "0 to 0.3 eV": 0.25, "0 to 1.5 eV": 0.29}, "shares_at_the_fermi_level_percent": {"Ni 3d": 41, "Ir 5d": 32, "Zn 3d": 3, "the rest": 25}, "states_at_the_fermi_level_per_eV_per_atom_of_its_element": {"Ni 3d": 0.48, "Ir 5d": 0.38, "Zn 3d": 0.015}}, "ground_state": {"method": "r²SCAN", "program": "our DFT code", "energy_above_hull_meV_per_atom": 0, "magnetic_order": "none"}, "notes_on_the_results": {"notes": ["Within 1.5 eV of the Fermi level the density of states, per eV and atom and averaged over about 0.1 eV, is highest (2.69) at −0.80 eV. It stays above half of that from −1.73 to −0.53 eV, which reaches beyond those 1.5 eV. Within 1.5 eV of the Fermi level it is lowest (0.16) at +0.45 eV.", "The remaining notes are on the crystal's structure and ground state.", "Learned potentials relaxed some other structures of this formula and put them higher, and DFT didn't calculate them, so one may still be lower."]}, "run_times": {"this_property": ["Our DFT code, r²SCAN single point with density of states (4 atoms, 972 k-points, 5,376-point k-mesh for the density of states): 20 s on 4 vCPUs (AMD EPYC)."]}}